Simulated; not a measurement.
{"fragment": "HCO", "formula": "CHO", "covered_by": "PF3*, 4 in the cell, or 3.6 a nm²", "face": "Mo(110)", "about": "Part of a network of reactions for the thermal atomic layer deposition of Mo on itself. The slab was cut from the crystal at rev-vdW-DF2's lattice (a = 3.149 Å), and is 6.7 Å thick, with its lowest 50% of atoms held. In rev-vdW-DF2's tests of this slab with Cl, CO and an adatom, a finer k-mesh than the energies' moved an energy of adsorption by up to 0.03 eV (1.5%), a wider cell (where the site was the same) by 0.02 eV (0.8%), and more held layers by 0.02 eV (0.9%), where the percentages are of those energies' mean size. ", "method": "Plane-wave PAW DFT in our DFT code. rev-vdW-DF2 made the structures and vibrations, from starts that learned potentials proposed, and r²SCAN+rVV10, optB88-vdW and RPBE are single points on those structures. optB88-vdW is close kin to rev-vdW-DF2, so their agreement shows little. RPBE has no dispersion, so it binds large fragments too weakly, to the slab and to each other. A star marks what is adsorbed. Energies are electronic, with no zero-point energy unless they say so. PET-MAD ran with D3 dispersion. The slab is Mo64, with its lowest 32 atoms held, in a cell of 1.12 nm² by 22.5 Å, with a dipole correction. Its k-mesh is 2×2 shifted for structures and 3×3 for energies, which are extrapolated from a Gaussian smearing of 0.2 eV. Each energy had a search for lower electronic states. rev-vdW-DF2's also tested for a magnet, and the other methods have spin only where it found one. In a bond or a structure the slab's atoms are marked (s) and the layer's (l), and z is from the slab's highest atom under the layer alone. Atoms count as bonded within 1.22 times the sum of their covalent radii plus 0.1 Å, and hollows of different stacking aren't told apart. Wavenumbers are with the slab held still, so by the reduced mass the stretch of a bond to one of its atoms is too low, by up to about half where that atom is much the lighter. The layer is held still too, so the stretch of a heavy atom's bond to one of its light atoms can be several times too low. The layer's copies are spectators, and whatever the equation names is added to them. Every structure has that same count, which stay whole on the slab but are arranged anew, and its energy is taken against the layer alone, as its own search arranged it, which needn't be the lowest way. What is added can squeeze the spectators into the rest of a small cell, which can cost more than on a wide face at this coverage. Only a metal atom that is added, bare or in a complex, may bond to spectators, and not if one of its ligands is their like. Any other bond to one counts as another species, and so as another step. Whether such a layer would form, or last at a process's temperature, isn't tested here.", "the_layer_alone_in_rev-vdW-DF2": {"copies_by_their_bonds": {"P to 2 Mo": 4}}, "known_errors": ["Against 9 binding energies of H, O and small molecules on Ru, Rh and Ir, derived from measurements, the mean absolute error was 0.33 eV (29% of the mean size) in rev-vdW-DF2, 0.49 (43%) in r²SCAN+rVV10, 0.33 (29%) in optB88-vdW and 0.29 (25%) in RPBE. In rev-vdW-DF2, all of them were too strong. RPBE's error is mostly that of NH₃ and two alkanes, which it binds too weakly or not at all. In rev-vdW-DF2, 7 differences between them of over 0.2 eV (0.61 on average) were 25% off, and 100% had the right sign. So rev-vdW-DF2 missed our pass mark (0.2 eV and 25%, with differences under 50% off and 85% right in sign). Trends between faces are barely tested. No measured case had a halogen, a precursor or a large ligand, or was on Mo or a compound.", "That check is of clean faces. Among spectators only two values were checked, water's binding among O on Ru and CO's barrier to burning among O on Rh (with 0.44 of a layer, against the measured 0.5), and the mean absolute error was 0.18 eV (20% of the mean size) in rev-vdW-DF2, 0.33 (37%) in r²SCAN+rVV10, 0.18 (21%) in optB88-vdW and 0.27 (30%) in RPBE. These are too few for a pass.", "A lower arrangement may exist. A fragment that is no step's reactant has seldom had such a start.", "Of 161 random states and tops on covered faces, a search twice as long from another seed found one lower by over 0.1 eV for 29 (18%), by 1.12 eV at most, and only a higher one for 25. It found one for 1 of the 2 that had none.", "In 14 random cases with no spin in the narrower cells, VASP's r²SCAN+rVV10 gave the saddles' heights over their two ends within 0.008 eV of this program's on average (1.0% of their mean size), and 0.04 eV at worst."], "search": "The learned potential PET-MAD relaxed 72 starts, and then 32 changes to the lowest. Some were set aside, as it broke up (3 starts). Another learned potential relaxed the lowest again. DFT relaxed 5 of the proposed structures.", "reaction": "CH4(g) + H2O(g) → HCO* + 2.5 H2(g)", "its_energy_eV": {"covered": {"rev-vdW-DF2": 0.17, "r²SCAN+rVV10": 0.3, "optB88-vdW": 0.11, "RPBE": 0.89, "range": "0.78 eV, 212% of their mean size (0.19 eV without RPBE)", "signs": "agree"}, "clean": {"rev-vdW-DF2": 0.19, "r²SCAN+rVV10": 0.25, "optB88-vdW": 0.16, "RPBE": 0.96}}, "rise_from_the_clean_face_eV": {"rev-vdW-DF2": -0.02, "r²SCAN+rVV10": 0.06, "optB88-vdW": -0.04, "RPBE": -0.07, "range": "0.13 eV, of values near zero (0.10 eV without RPBE)", "signs": "differ"}, "in_rev-vdW-DF2": {"bonded": "C to 3 Mo; O to 2 Mo", "bonded_on_the_clean_face": "C to 3 Mo; O to 2 Mo", "bonds_to_the_slab_Å": {"C1–Mo(s)": [2.13, 2.33, 2.38], "O3–Mo(s)": [2.08, 2.15]}, "own_bonds_Å": {"C1–H2": 1.1, "C1–O3": 1.43}, "bader_charge_e": -1.1, "bader_charges_e": {"C1": -0.18, "H2": 0.1, "O3": -1.02}, "work_function_eV": {"the_layer_alone": 5.43, "with_it": 5.57}, "wavenumbers_cm-1": "168 292 322 414 484 671 860 1174 2965", "to_the_nearest_spectators_Å": ["H2–F(l) 2.60", "H2–F(l) 2.85", "O3–F(l) 3.12"], "structure_Å": "C1 0.00 0.00 1.49; H2 0.41 -0.30 2.47; O3 -0.54 1.31 1.57; Mo(s) -1.12 -1.02 -0.01; Mo(s) 1.60 -0.89 -0.03; Mo(s) 0.79 1.61 0.02; Mo(s) -1.99 1.67 0.02; F(l) 2.83 -0.96 3.16; F(l) 0.16 -3.00 3.36; F(l) 0.18 4.22 2.44"}, "run_times": ["a search for a fragment's layers with the learned potential PET-MAD (100 atoms): 1,724 s on 16 vCPUs (AMD EPYC).", "anneals by molecular dynamics, and relaxations with a learned potential, and not DFT (80 atoms): 136 s on one shared H100.", "relaxations with a learned potential, and not DFT, 2 runs (80 to 83 atoms): 2 s each on one shared H100.", "rev-vdW-DF2 relaxation of a slab in our DFT code, 9 runs (80 to 83 atoms): 126 to 417 s each on 16 vCPUs (AMD EPYC, Intel Xeon).", "rev-vdW-DF2 single point on a slab in our DFT code, with a search for lower electronic states, 4 runs (80 to 83 atoms): 33 to 681 s each on 16 vCPUs (AMD EPYC, Intel Xeon).", "a search for a fragment's poses with the learned potential PET-MAD (67 atoms): 72 s on 16 vCPUs (AMD EPYC).", "a search for a fragment's poses among spectators with the learned potential PET-MAD (83 atoms): 267 s on 16 vCPUs (AMD EPYC).", "r²SCAN+rVV10 single point on a slab in our DFT code, with a search for lower electronic states, 2 runs (80 to 83 atoms): 118 to 311 s each on 16 vCPUs (AMD EPYC, Intel Xeon).", "optB88-vdW single point on a slab in our DFT code, with a search for lower electronic states, 2 runs (80 to 83 atoms): 39 to 165 s each on 16 vCPUs (AMD EPYC, Intel Xeon).", "RPBE single point on a slab in our DFT code, with a search for lower electronic states, 2 runs (80 to 83 atoms): 34 to 60 s each on 16 vCPUs (AMD EPYC, Intel Xeon).", "rev-vdW-DF2 force constants of an adsorbate by finite differences in our DFT code (83 atoms): 247 s on 16 vCPUs (AMD EPYC)."]}